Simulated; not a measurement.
{"formula": "Na2ScPuTe4", "space_group": "P2/m", "property": "electric field gradients and quadrupole couplings", "method": {"name": "r²SCAN+rVV10", "program": "dft", "known_error": "In our tests on 74 crystals, none a known magnet or with a U, 83 quadrupole couplings lay typically 10% from the measured ones, but small ones can be far off, and in four salts with nearly degenerate d orbitals Fe's Mössbauer splittings were mostly 1.6 to 3 times too large."}, "notes": ["The gradients are for atoms at rest. Vzz is the tensor's principal value of largest size. A coupling is the size of eQVzz/h, for the isotope's tabulated quadrupole moment Q (Stone, IAEA, INDC(NDS)-0833, 2021). A site's number counts its element's sites in the structure's order.", "Spin–orbit coupling is left out, which can move the gradients at and beside Pu and Te. In our tests it moved some heavy elements' by next to nothing, and Bi's in Bi₂Se₃ by over half.", "The gradients are those of the magnetic state, whose order, uneven filling of the orbitals or slight distortion can give a site a gradient or an asymmetry that the structure's symmetry forbids. Where it makes a site's atoms differ, the largest is given. An NQR line leaves out the hyperfine field of that order, which would split it.", "The remaining notes are on the crystal's structure and ground state.", "A partly filled 5f shell has several states in r²SCAN, and a calculation can end in one that is up to 0.1 eV per atom above the lowest, with another gap and another ranking of the magnetic orders.", "With moments on an open 5f shell, the gap in r²SCAN+rVV10 was typically one to two thirds of HSE06's in our tests, both without spin–orbit coupling, which may narrow them.", "r²SCAN+rVV10 can choose the wrong magnetic order, or give one to a crystal that really has none."], "caution": "The crystal's structure or ground state is in some doubt; see the notes after the results.", "structure": {"cell": {"a": 7.613, "b": 4.35, "c": 7.783, "beta": 108.73}, "sites": [["Na", "1a", 0, 0, 0], ["Na", "1e", 0.5, 0.5, 0], ["Sc", "1f", 0, 0.5, 0.5], ["Pu", "1g", 0.5, 0, 0.5], ["Te", "2m", 0.2278, 0, 0.7267], ["Te", "2n", 0.2393, 0.5, 0.2652]], "relaxed_in": "r²SCAN+rVV10", "starting_structure": "a calculated one from the Alexandria database"}, "values": {"sites": {"Na1": {"Vzz_1e21_V_per_m2": -0.092, "asymmetry": 0.2, "Vzz_axis": "at 41° to its shortest bond (to Te)", "isotope": "23Na", "quadrupole_coupling_size_MHz": 0.232, "highest_NQR_line_MHz": 0.117}, "Na2": {"Vzz_1e21_V_per_m2": -0.065, "asymmetry": 0.01, "Vzz_axis": "at 44° to its shortest bond (to Te)", "isotope": "23Na", "quadrupole_coupling_size_MHz": 0.164, "highest_NQR_line_MHz": 0.082}, "Sc": {"Vzz_1e21_V_per_m2": -0.39, "asymmetry": 0.44, "isotope": "45Sc", "quadrupole_coupling_size_MHz": 2.08, "highest_NQR_line_MHz": 0.437}, "Pu": {"Vzz_1e21_V_per_m2": null}, "Te1": {"Vzz_1e21_V_per_m2": -9.29, "asymmetry": 0.32}, "Te2": {"Vzz_1e21_V_per_m2": 6.54, "asymmetry": 0.21}}}, "ground_state": {"method": "r²SCAN+rVV10", "program": "dft", "energy_above_hull_meV_per_atom": 13, "magnetic_order": "antiferromagnetic"}, "notes_on_the_results": {"notes": ["In 10²¹ V/m², Vzz comes out as +8.19 (asymmetry 0.25) at Pu. That isn't given as a value, since the f shell may be partly filled, and this calculation can't be relied on for which of its orbitals are filled.", "The remaining notes are on the crystal's structure and ground state.", "The ground state's moments on plutonium are the spins alone, without the orbital moments that spin–orbit coupling brings. The real moments on plutonium, and their order, may be quite different, or they may vanish."]}, "run_times": {"this_property": ["r²SCAN+rVV10 single point with electric field gradients (16 atoms, 105 k-points, spin-polarised): 4.9 min on 16 vCPUs (Intel Xeon)."]}}